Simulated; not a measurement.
{"formula": "CaPtTeO6", "space_group": "P312", "property": "Pockels effect", "method": {"name": "r²SCAN perturbation theory for χ⁽²⁾, the Raman tensors, the Born charges and the vibrations at Γ, in a clamped cell at 0 K and at low optical frequency", "program": "The DFT code, with our own scripts for combining those by Veithen, Gonze and Ghosez's formula", "known_error": "In our tests on ten bulk crystals with gaps over 1.5 eV in r²SCAN, a main entry was typically 16% from the measured one and 0.6 to 1.3 times it, but three or four times off against films of AlN and GaN, and other entries were rougher."}, "notes": ["r is in Voigt's notation, with x along a and z along c. Symmetry gives the entries that aren't listed, and all change sign in the inverted crystal.", "Each largest value is over all polarisations of the light and directions of the field. The field's sense, which isn't given, is the one that makes r positive, and its parts' signs follow that.", "A field E changes the refractive index n by −n³rE/2.", "The values leave out spin–orbit coupling.", "The remaining notes are on the crystal's structure and ground state.", "In our tests on compounds of Rh, Ir, Pd, Pt or Au with oxygen or a halogen, the gap in r²SCAN was typically 30 to 50% narrower than HSE06's, which may itself be too wide."], "structure": {"cell": {"a": 5.204, "c": 5.017}, "sites": [["Ca", "1a", 0, 0, 0], ["Pt", "1d", "1/3", "2/3", 0.5], ["Te", "1f", "2/3", "1/3", 0.5], ["O", "6l", 0.3677, 0.0099, 0.7133]], "relaxed_in": "r²SCAN", "starting_structure": "a calculated one, made by putting other elements into a structure from the Materials Project or the Crystallography Open Database and relaxing it with the learned potential PET-OMat"}, "values": {"largest_r_pm_per_V": 0.5, "largest_n3r_pm_per_V": 5.17, "largest_n3r_over_the_permittivity_along_the_field_pm_per_V": 0.52, "of_the_largest_r": {"light_polarised": "at θ = 80° from z and φ = 0° from x", "field": "at θ = 90° from z and φ = 90° from x", "electrons_part_pm_per_V": 0.35, "ions_part_pm_per_V": 0.15, "clamped_permittivity_along_the_field": 9.94, "vibrations_that_give_most": [{"frequency_cm-1": 512, "part_pm_per_V": 0.27, "kinetic_energy": "89% on O"}, {"frequency_cm-1": 330, "part_pm_per_V": -0.24, "kinetic_energy": "92% on O"}, {"frequency_cm-1": 301, "part_pm_per_V": 0.21, "kinetic_energy": "52% on Te, 32% on Pt and 16% on O"}]}, "r_pm_per_V": {"r22": -0.48, "r41": -0.09}, "electrons_parts_pm_per_V": {"r22": -0.36, "r41": 0.0}, "ions_parts_pm_per_V": {"r22": -0.12, "r41": -0.09}, "refractive_indices_for_light_polarised": {"across c": 2.189, "along c": 1.777}}, "ground_state": {"method": "r²SCAN", "program": "dft", "energy_above_hull_meV_per_atom": 0, "magnetic_order": "none"}, "notes_on_the_results": {"notes": ["The electrons' response keeps r²SCAN's own gap, which is about 2.8 eV on its k-mesh, though a mesh can miss the band edges. The cell is clamped, as above its acoustic resonances, so the part that a piezoelectric strain adds is left out.", "The product n³r is largest for about the same light and field as r.", "The ratio of n³r to the clamped permittivity along the field is largest for about the same light and field as r."]}, "run_times": {"this_property": ["r²SCAN DFPT Raman tensors and χ⁽²⁾ with their ground state (9 atoms, 5×5×5 k-mesh, further k-points of its own for the field's response): 22 s on 16 vCPUs (AMD EPYC).", "r²SCAN DFPT Γ-point phonons, permittivity and Born charges with their ground state (9 atoms, 150 k-points, further k-points of its own for the field's response): 20 s on 16 vCPUs (AMD EPYC).", "Together these used 11 vCPU-minutes."]}}